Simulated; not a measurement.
{"formula": "ErCuW2O8", "space_group": "P2/c", "property": "band gap", "method": {"name": "HSE06, without phonons or spin–orbit coupling, but for the values that name the coupling", "program": "our DFT code", "known_error": "In our tests on 25 oxides of early transition metals to which it gave 2 to 4 eV, HSE06 missed the measured gap, mostly an edge of absorption, by 0.4 eV on average, and was usually too wide."}, "notes": ["HSE06's band edges were sought on its k-mesh, at points where the ground state's bands lie at or near their edges, and where its own levels pointed to a narrower gap. So a place that symmetry doesn't fix is usually taken from those bands, and is only rough.", "Real 4f levels can lie within the gap, and absorb light below it.", "Coordinates of k are in the reciprocal axes of the conventional cell.", "The remaining notes are on the crystal's structure and ground state.", "Er is calculated as trivalent, with its 4f electrons held in the core, so their moment and levels are left out. Its PAW file is pslibrary's, regenerated with an added f projector that was set by agreement with VASP.", "r²SCAN binds monovalent Cu in oxides too weakly against divalent Cu and the metal, by about 0.1 eV for each Cu atom in our test against measurement. So it makes Cu₂O unstable against CuO and Cu, though the real one is stable.", "The ground state's values with spin–orbit coupling are our DFT code's without it, plus the changes that VASP finds in r²SCAN, since our DFT code can't add it with our PAW files that hold 4f electrons in the core."], "structure": {"cell": {"a": 4.982, "b": 5.845, "c": 10.828, "beta": 114.04}, "sites": [["Er", "2e", 0, 0.188, 0.25], ["Cu", "2f", 0.5, 0.7868, 0.25], ["W", "4g", 0.2352, 0.3217, 0.9844], ["O", "4g", 0.1513, 0.4143, 0.6143], ["O", "4g", 0.2137, 0.1305, 0.1095], ["O", "4g", 0.2712, 0.1306, 0.8621], ["O", "4g", 0.3478, 0.387, 0.4056]], "relaxed_in": "r²SCAN", "starting_structure": "a calculated one from the Materials Project"}, "values": {"band_gap_eV": 2.06, "gap_type": "indirect", "valence_top_at": "zone-boundary point k = (0.5, 0.5, 0)", "conduction_bottom_at": "zone-boundary point k = (0, 0.5, 0)", "least_direct_gap_eV": 2.27, "least_direct_gap_at": "near k = (0.25, 0.5, 0.14)", "band_gap_with_spin_orbit_eV": 2.03, "least_direct_gap_with_spin_orbit_eV": 2.21}, "ground_state": {"method": "r²SCAN", "program": "our DFT code", "energy_above_hull_meV_per_atom": 13, "band_gap_eV": 1.1, "band_gap_with_spin_orbit_eV": 1.07, "magnetic_order_without_4f_moments": "none"}, "notes_on_the_results": {"notes": ["The gap with spin–orbit coupling is HSE06's, less the 0.03 eV that the coupling takes from the gap in VASP's r²SCAN on this structure. That is only an estimate. The least direct gap with it is estimated in the same way. The coupling can't be added in our DFT code, since our PAW files with 4f electrons in the core are only scalar-relativistic."]}, "run_times": {"this_property": ["Our DFT code, HSE06 single point with band energies (24 atoms, 60 k-points, bands at 7 k-points): 6.4 min on 16 vCPUs (AMD EPYC)."]}}